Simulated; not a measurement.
{"fragment": "MoF6", "formula": "MoF6", "covered_by": "B*, 26 in the cell, or 23.2 a nm²", "face": "Mo(110)", "about": "Part of a network of reactions for the thermal atomic layer deposition of Mo on itself. The slab was cut from the crystal at rev-vdW-DF2's lattice (a = 3.149 Å), and is 6.7 Å thick, with its lowest 50% of atoms held. In rev-vdW-DF2's tests of this slab with Cl, CO and an adatom, a finer k-mesh than the energies' moved an energy of adsorption by up to 0.03 eV (1.5%), a wider cell (where the site was the same) by 0.02 eV (0.8%), and more held layers by 0.02 eV (0.9%), where the percentages are of those energies' mean size. ", "method": "Plane-wave PAW DFT in our DFT code. rev-vdW-DF2 made the structures and vibrations, from starts that learned potentials proposed, and r²SCAN+rVV10, optB88-vdW and RPBE are single points on those structures. optB88-vdW is close kin to rev-vdW-DF2, so their agreement shows little. RPBE has no dispersion, so it binds large fragments too weakly, to the slab and to each other. A star marks what is adsorbed. Energies are electronic, with no zero-point energy unless they say so. PET-MAD ran with D3 dispersion. The slab is Mo64, with its lowest 32 atoms held, in a cell of 1.12 nm² by 27.5 Å, with a dipole correction. Its k-mesh is 2×2 shifted for structures and 3×3 for energies, which are extrapolated from a Gaussian smearing of 0.2 eV. Each energy had a search for lower electronic states. rev-vdW-DF2's also tested for a magnet, and the other methods have spin only where it found one. In a bond or a structure the slab's atoms are marked (s) and the layer's (l), and z is from the slab's highest atom under the layer alone. Atoms count as bonded within 1.22 times the sum of their covalent radii plus 0.1 Å, and hollows of different stacking aren't told apart. Wavenumbers are with the slab held still, so by the reduced mass the stretch of a bond to one of its atoms is too low, by up to about half where that atom is much the lighter. The layer is held still too, so the stretch of a heavy atom's bond to one of its light atoms can be several times too low. The layer serves as the surface. Its atoms stay near their places in the lowest arrangement found in which all touch the slab, and none of the slab's moves by over about 1.8 Å. Each energy is taken against that layer alone. Whatever the equation names is added to the whole layer. Whether such a layer would form, or last at a process's temperature, isn't tested here.", "the_layer_alone_in_rev-vdW-DF2": {"copies_by_their_bonds": {"B to 3 Mo": 22, "B to 4 Mo": 4}, "contacts_of_bonding_length_between_copies": {"B–B": 40}}, "known_errors": ["Against 9 binding energies of H, O and small molecules on Ru, Rh and Ir, derived from measurements, the mean absolute error was 0.33 eV (29% of the mean size) in rev-vdW-DF2, 0.49 (43%) in r²SCAN+rVV10, 0.33 (29%) in optB88-vdW and 0.29 (25%) in RPBE. In rev-vdW-DF2, all of them were too strong. RPBE's error is mostly that of NH₃ and two alkanes, which it binds too weakly or not at all. In rev-vdW-DF2, 7 differences between them of over 0.2 eV (0.61 on average) were 25% off, and 100% had the right sign. So rev-vdW-DF2 missed our pass mark (0.2 eV and 25%, with differences under 50% off and 85% right in sign). Trends between faces are barely tested. No measured case had a halogen, a precursor or a large ligand, or was on Mo or a compound.", "In all 26 whole reactions that were checked against tabulated enthalpies (of metal halides, carbonyls and RuO₄), all four methods put the way from the gaseous precursor to the film too far uphill, by a mean 1.6 to 1.9 eV a molecule (47% to 57% of the mean size). Their spread doesn't show this error, and how it's shared among the steps is unknown.", "That check is of clean faces. Among spectators only two values were checked, water's binding among O on Ru and CO's barrier to burning among O on Rh (with 0.44 of a layer, against the measured 0.5), and the mean absolute error was 0.18 eV (20% of the mean size) in rev-vdW-DF2, 0.33 (37%) in r²SCAN+rVV10, 0.18 (21%) in optB88-vdW and 0.27 (30%) in RPBE. These are too few for a pass.", "A lower arrangement may exist. A fragment that is no step's reactant has seldom had such a start.", "Of 161 random states and tops on covered faces, a search twice as long from another seed found one lower by over 0.1 eV for 29 (18%), by 1.12 eV at most, and only a higher one for 25. It found one for 1 of the 2 that had none.", "In 14 random cases with no spin in the narrower cells, VASP's r²SCAN+rVV10 gave the saddles' heights over their two ends within 0.008 eV of this program's on average (1.0% of their mean size), and 0.04 eV at worst."], "search": "The learned potential PET-MAD relaxed 112 starts, and then 96 changes to the lowest. The starts brought the free molecule down onto the layer, so a lower form may lie behind a barrier. Another learned potential relaxed the lowest again, with more starts. DFT relaxed 6 of the proposed structures. The given state is from one that was taken from the path of a step.", "reaction": "MoF6(g) → MoF6*", "its_energy_eV": {"covered": {"rev-vdW-DF2": -0.83, "r²SCAN+rVV10": -1.13, "optB88-vdW": -0.98, "RPBE": -0.22, "range": "0.91 eV, 115% of their mean size (0.30 eV without RPBE)", "signs": "agree"}, "clean": {"rev-vdW-DF2": -2.59, "r²SCAN+rVV10": -3.37, "optB88-vdW": -2.81, "RPBE": -1.46}}, "rise_from_the_clean_face_eV": {"rev-vdW-DF2": 1.76, "r²SCAN+rVV10": 2.24, "optB88-vdW": 1.83, "RPBE": 1.24, "range": "1.00 eV, 57% of their mean size (0.48 eV without RPBE)", "signs": "agree"}, "in_rev-vdW-DF2": {"bonded": "F to 1 B", "bonded_on_the_clean_face": "Mo to 2 Mo; F to 1 Mo (×4)", "bonds_to_the_slab_Å": {"F4–B(l)": [1.42]}, "own_bonds_Å": {"Mo1–F2": 1.83, "Mo1–F3": 1.88, "Mo1–F4": 2.27, "Mo1–F5": 1.83, "Mo1–F6": 1.83, "Mo1–F7": 1.88}, "bader_charge_e": -0.75, "bader_charges_e": {"Mo1": 2.81, "F2": -0.53, "F3": -0.57, "F4": -0.83, "F5": -0.52, "F6": -0.54, "F7": -0.58}, "work_function_eV": {"the_layer_alone": 5.95, "with_it": 6.2}, "moment_of_the_cell_μB": 0.82, "structure_Å": "Mo1 0.00 0.00 4.95; F2 1.44 -1.09 4.67; F3 1.15 1.48 5.03; F4 0.29 -0.01 2.70; F5 -0.21 0.00 6.77; F6 -1.35 1.09 4.36; F7 -1.14 -1.48 4.76; B(l) -0.31 0.40 1.48"}, "run_times": ["a search for a fragment's layers with the learned potential PET-MAD (90 atoms): 1,291 s on 16 vCPUs (AMD EPYC).", "anneals by molecular dynamics, and relaxations with a learned potential, and not DFT (90 atoms): 108 s on one shared H100.", "relaxations with a learned potential, and not DFT, 2 runs (90 to 97 atoms): 1 to 18 s each on one shared H100.", "rev-vdW-DF2 relaxation of a slab in our DFT code, 11 runs (90 to 97 atoms): 45 to 1,095 s each on 16 vCPUs (AMD EPYC, Intel Xeon).", "rev-vdW-DF2 single point on a slab in our DFT code, with a search for lower electronic states, 4 runs (90 to 97 atoms): 60 to 813 s each on 16 vCPUs (AMD EPYC, Intel Xeon).", "a search for a fragment's poses with the learned potential PET-MAD (97 atoms): 907 s on 16 vCPUs (Intel Xeon).", "r²SCAN+rVV10 single point on a slab in our DFT code, with a search for lower electronic states, 2 runs (90 to 97 atoms): 189 to 624 s each on 16 vCPUs (AMD EPYC).", "optB88-vdW single point on a slab in our DFT code, with a search for lower electronic states, 2 runs (90 to 97 atoms): 83 to 585 s each on 16 vCPUs (Intel Xeon).", "RPBE single point on a slab in our DFT code, with a search for lower electronic states, 2 runs (90 to 97 atoms): 106 to 598 s each on 16 vCPUs (AMD EPYC, Intel Xeon).", "rev-vdW-DF2 force constants of an adsorbate by finite differences in our DFT code, 2 runs (97 atoms): 622 to 1,978 s each on 16 vCPUs (AMD EPYC, Intel Xeon)."]}